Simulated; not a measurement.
{"formula": "NdZnPO", "space_group": "R-3m", "property": "band gap under pressure", "method": {"name": "r²SCAN, from cells of slightly less and more volume with the shape and atoms relaxed, at 0 K", "program": "our DFT code", "known_error": "In our tests of r²SCAN on nine mostly stiff crystals without moments, the gap's dE/d ln V was on average 1.0 eV from the measured one and its dE/dP 7 meV per GPa, though a soft crystal's error per GPa can be many times that; none of those tests used our PAW files with 4f in the core."}, "notes": ["With 4f held in the core, the band edges are those of the other electrons, and the real crystal may have a 4f level between them.", "The remaining notes are on the crystal's structure and ground state.", "Nd is calculated as trivalent, with its 4f electrons held in the core, so their moment and levels are left out. Its PAW file is pslibrary's, regenerated with an added f projector that was set by agreement with VASP.", "The gap in r²SCAN is typically 20 to 30% too narrow, by our tests."], "caution": "The crystal's structure or ground state is in some doubt; see the notes after the results.", "values": {"gap_slope_with_pressure_meV_per_GPa": 14.9, "gap_slope_with_log_volume_eV": -1.55, "least_direct_gap_slope_with_log_volume_eV": -1.95, "hydrostatic_bulk_modulus_GPa": 104}, "structure": {"cell": {"a": 3.979, "c": 31.129}, "sites": [["Nd", "6c", 0, 0, 0.1186], ["Zn", "6c", 0, 0, 0.3039], ["P", "6c", 0, 0, 0.3853], ["O", "6c", 0, 0, 0.1949]], "relaxed_in": "r²SCAN", "starting_structure": "a calculated one from the Materials Project"}, "ground_state": {"method": "r²SCAN", "program": "our DFT code", "energy_above_hull_meV_per_atom": 0, "band_gap_eV": 1.49, "magnetic_order_without_4f_moments": "none"}, "notes_on_the_results": {"notes": ["With 2% less and more volume (steps of 0.02 in ln V), and the shape and atoms relaxed, the pressure changes by +2.18 and −1.99 GPa, which is a bulk modulus of 104 GPa. Each 1% of volume changes a by 0.31% and c by 0.38%.", "The r²SCAN gap changes by +30 meV when squeezed and by −32 meV when stretched, so dE/d ln V is −1.55 eV and dE/dP is 14.9 meV per GPa.", "The least direct gap changes by +39 meV when squeezed and by −39 meV when stretched, so its dE/d ln V is −1.95 eV and its dE/dP is 18.7 meV per GPa.", "The remaining notes are on the crystal's structure and ground state.", "Learned potentials relaxed some other structures of this formula and put them higher, and DFT didn't calculate them, so one may still be lower."]}, "run_times": {"this_property": ["Our DFT code, r²SCAN relaxation in a fixed cell, 5 runs (8 atoms, 338 k-points): from 10 s to 17 s (both of those: 4 steps) on 16 vCPUs (AMD EPYC), summing to 59 s.", "Our DFT code, r²SCAN single point with band energies, 3 runs (8 atoms, 100 k-points): from 9 s to 10 s (both of those: bands at 41 k-points) on 4 vCPUs (AMD EPYC), summing to 28 s.", "Together these used 18 vCPU-minutes."]}}